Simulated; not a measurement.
{"formula": "Zr6NiGa2", "space_group": "P-62m", "property": "magnetic moments under pressure", "method": {"name": "r²SCAN, from cells of slightly less and more volume with the shape and atoms relaxed, at 0 K", "program": "dft", "known_error": "In our tests of r²SCAN on three strongly magnetic metals, the net moment's fall with pressure was within 12% of the measured one in two of them, but three times too small in YFe₂, and in 29 crystals whose d ln m/d ln V was 1 or more, another meta-GGA found no magnetic order in half, and typically differed by a factor of two in the rest."}, "caution": "The crystal's structure or ground state is in some doubt; see the notes after the results.", "values": {"log_moment_slope_with_log_volume": 6.58, "hydrostatic_bulk_modulus_GPa": 113}, "structure": {"cell": {"a": 7.816, "c": 3.393}, "sites": [["Zr", "3f", 0.4053, 0, 0], ["Zr", "3g", 0.7477, 0, 0.5], ["Ni", "1a", 0, 0, 0], ["Ga", "2d", "1/3", "2/3", 0.5]], "relaxed_in": "r²SCAN", "starting_structure": "a calculated one from the Materials Project"}, "ground_state": {"method": "r²SCAN", "program": "dft", "energy_above_hull_meV_per_atom": 10, "magnetic_order": "ferromagnetic", "kind_of_order_is_decided_in_this_method": false}, "notes_on_the_results": {"notes": ["With 2% less and more volume (steps of 0.02 in ln V), and the shape and atoms relaxed, in the same magnetic order, the pressure changes by +2.34 and −2.18 GPa, which is a bulk modulus of 113 GPa. Each 1% of volume changes a by 0.32% and c by 0.36%.", "The integral of the spin density's size, which is 0.08 μB per atom, changes by −14.99% when squeezed and by +11.32% when stretched, so d ln m/d ln V is 6.58. The net moment changes by −0.103 and +0.077 μB per formula unit.", "The remaining notes are on the crystal's structure and ground state.", "The magnetic order is undecided, since the lowest states are too close to rank with confidence. DFT often gives a metal weak moments that the real one lacks, so this one's may not be real."]}, "run_times": {"this_property": ["r²SCAN relaxation in a fixed cell, 7 runs (9 atoms, 735 k-points, spin-polarised): from 28 s (1 step) to 64 s (4 steps) on 16 vCPUs (AMD EPYC), summing to 4.8 min."]}}